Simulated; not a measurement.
{"film": "Ni", "face": "Ni(111)", "precursor": "Ni(CH2CHCH2)Cp", "co_reactants": ["chd"], "abbreviations": {"chd": "1,3-cyclohexadiene, C6H8", "CpH": "cyclopentadiene, C5H6", "Cp": "cyclopentadienyl, C5H5", "C6H6": "benzene, C6H6"}, "about": "A calculated cycle of thermal atomic layer deposition (ALD), in growth on one face of the film itself, so it says nothing of nucleation on another material. Its values are calculated, and use a measurement only where they say so. The precursor and the process may never have been tried, and volatility wasn't calculated. * marks an adsorbed species, (g) a gas and (s) a solid. Formulas show which atoms are joined, and no multiple bonds.", "caveat": "In rev-vdW-DF2's tests of this slab with Cl, CO and an adatom, a finer k-mesh than the energies' moved an energy of adsorption by up to 0.01 eV (0.8%), a wider cell (where the site was the same) by 0.007 eV (0.4%), and more held layers by 0.01 eV (0.6%), where the percentages are of those energies' mean size. r²SCAN+rVV10 makes the clean slab a stronger magnet than rev-vdW-DF2 does (0.81 μB an atom against 0.65), and can stand apart on it: counted from CH₄ and H₂, it puts a C atom 0.48 eV higher, against at most 0.13 on the pure metals without spin.", "series": ["Thermal ALD on Ni(111) with chd, in which the metal's precursor changes", "Thermal ALD on Ni(111) from Ni(CH2CHCH2)Cp, in which the co-reactant changes", "Thermal ALD from Ni(CH2CHCH2)Cp and chd, in which the film or its face changes"], "conditions": "Ni(CH2CHCH2)Cp at 10 Pa for 2 s, then chd at 100 Pa for 10 s, each followed by 5 s in vacuum.", "method": {"slab": "The slab was cut from the crystal at rev-vdW-DF2's lattice (a = 3.497 Å), and is 6.1 Å thick, with its lowest 50% of atoms held. It's a magnet in rev-vdW-DF2, with up to 0.7 μB on an atom, and the learned potentials that proposed its structures take no spin.", "dft": "Plane-wave PAW DFT in our DFT code. Each adsorbed fragment and each step was calculated alone on a slab about 11 to 14 Å wide. Learned potentials proposed poses and paths, and rev-vdW-DF2 gave the structures and the adsorbates' harmonic vibrations. r²SCAN+rVV10, optB88-vdW and RPBE are single points on those. optB88-vdW is close kin to rev-vdW-DF2, so their agreement shows little. RPBE has no dispersion, and can leave a molecule unbound on those structures, which acts as a false barrier to its landing, so its kinetics means little for bulky precursors.", "network": "The steps were listed by rule: the loss of each ligand, the scissions of small fragments, chosen transfers of H and of ligands, and the ways to volatile products. A step outside that list may be faster. A metal complex or silane that any of our cycles doses is taken only in the pose in which it lands, even where a step makes it on the face. Some have a form that is lower by 0.2 to about 2 eV, so such a step can be far too slow. A larger ligand breaks down only by the one or two routes that a rough search with the learned potential PET-MAD found easiest, and takes H in one order. That choice matters: for one Ru precursor, adding other cycles' carbon fragments cut the growth 7 to 600 times, and the precursor's own deposition thousands of times.", "rates": "Harmonic transition-state theory, on the adsorbates' own modes less a saddle's lowest, with those under 50 cm⁻¹ raised to that, and ideal gases with their full entropy. There's no tunnelling, and equivalent paths count once. Diffusion and a molecule's landing in its adsorbed state are assumed to have no barrier. An atom joins or leaves a solid, with no barrier, as a bare adatom. On a flat face a lone one usually lies well above the solid, so the last ligand may leave more easily at a real step or island. A metal atom can also do so with one of the face's O, as at a kink, and in a further run with one halogen. Either can give etching, which may or may not be real. Where DFT's layers of a compound film's own elements, or of Al or Zn, gather into islands, atoms also pass straight between those and the solids, which can speed etching as well as growth, though a step's values are a lone adatom's. Other atoms first have to leave theirs.", "simulation": "Our own mean-field rate equations, with 15 sites a nm² and nothing fitted to measurements, ran from the clean face for up to 100 cycles. Residues can go on building up for thousands, so even a growth that isn't marked as still changing may later fall, or stop. By-products never return, one with a metal, Si or B but no C or H leaves no faster than its vapour pressure in that functional allows (where it isn't also a reactant, and the calculated solids and 100 Pa of O2 can make it up; RPBE's is often many powers of ten above the others', and can give false etching), and the face keeps its structure. In a cycle, residues stay on top and block the face, and a solid that their chemical potentials favour is only noted. The precursor was also run by itself, on the steps that all its cycles on this face share, and once more with its metal's carbides, nitrides, oxides and phosphides free to grow and one atomic layer of the film within reach. Any carbon of its own can also become graphite, with no barrier, in a third such run, and in no other. In those three its own O, and its N except on a nitride, are crowded as its other fragments are. No other solid has a surface of its own, so the model can miss the growth of an oxide that ends a real window. The cycles ended sooner only where they repeated exactly, or were very slow to integrate. Any others are marked as still changing if their deposit varied by over 5% plus 0.005 atoms a nm² in the last 30, unless they swing. A swing's mean can depend on the time steps. Bare foreign adatoms that are under 1e-20 a site name no solid, unless the face also holds islands of them, or bare carbon chains.", "crowding": "A fragment's binding weakens as in DFT's layers of it, or of one with the same two or more atoms other than H, and steeply beyond the densest, which a small cell can make too sharp for a large ligand. Any other, and NH3, is raised by the layer's spreading pressure times its van der Waals footprint, and if it's volatile by at most its binding. Any attraction in DFT's layers is left out, unless single atoms gather into islands. A gas with a calculated vapour pressure counts as volatile above 1e-4 Pa, a sharp switch that can itself start or stop the growth. Only this cycle's own layers lend their curves, so another cycle on this face may crowd the same fragment differently. A molecule that may lie on top of the layer takes almost no room, so one that evaporates slowly can pile up past a layer. A metal complex's saddle is raised as its reactants are, and any other by the mean of its two sides. There are no hydrogen bonds between unlike species, so NH3 and H2O are hindered too much. In 5678 of our rev-vdW-DF2 calculations of a fragment or a saddle in a layer of another, made after this rule was chosen, the mean rise was 0.52 eV, and 0.80 eV by this rule, whose mean error was 0.50 eV (77% of the rises' mean size). 40% of those layers were of O, CO, Cl or F, and 75% on pure metals. A full layer can jam, since a step's products need their whole size in it, which can give a false lack of growth. Growth can be very sensitive to those sizes: making one residue 7% smaller cut one cycle's a hundredfold, and giving fragments that differ only in H their own sizes, in place of one, moved some onsets by over 200 K, in several functionals alike. The model also assumes that H crowds only H, that bare metal atoms crowd only each other, that a co-reactant's own O, N, halogen, Si, B, Al or Zn species crowd only each other (but for O beside a halide or oxide precursor), and that all the rest crowd each other. In DFT's layers those groups do crowd each other. The assumption stands in for a real layer's defects and for reactions on top of it, so the groups' amounts can add up to more than a real face holds. One further run has a single group. Where a layer was calculated in two cells, and its lone fragment binds more strongly in the wider one than in the narrower, that gain is left out, as is any smaller repulsion."}, "checks_against_measurements": ["This model missed our pass mark against published processes (70% of each outcome right, and temperatures within 50 K, better than guessing their median and 75% in order). So did an earlier version, whose cases guided its changes. It ran at its own doses, on flat faces, and is fitted to no case, but wasn't built blind to any. Growth counted, self-limited or not, at any temperature that the paper tried, unless one foreign solid stayed favoured. The figures are rev-vdW-DF2's. Its new cases are too few for a pass. Of 6 processes that grew the metal, it grew it in 3, but all of those are just old cases with one more dose. In 6 that grew an oxide or a nitride, it grew no metal, but nothing else either. For 7 precursors, its temperatures of decomposition were a mean 219 K from the published ones (42% of the absolute temperature; +162 K with its sign), or 120 K (23%; +40 K) if their carbon can become graphite, against 85 K for guessing their median. Many of the published ones are only upper bounds, and one is disputed. On the old cases, which are no test of the changes, it grew the metal in 19 of the 24 that did (RPBE in 4, and rev-vdW-DF2 in 2 if every adsorbate crowds every other), and wrongly in 3 of the 11 that didn't. It was off by 78 K (16%; +58 K) in 18 lowest reported temperatures of growth, against 47 K for guessing, and by 267 K (50%; +255 K) in 8 of decomposition, or 126 K (24%; +37 K) with graphite, against 86 K. Temperatures outside 50 to 650 °C count as those ends, and without graphite 9 of the 15 precursors didn't decompose below 650 °C. Most of the processes that grew the metal burn the ligands of Ru, Rh or Ir, and none confirms the model's growth from a chloride, or of a silicide or an aluminide.", "The model also missed our pass mark on published processes for Co, Cu, Ni, Pt, W and four nitrides, with no silicide or aluminide among them. They were listed beforehand, but the model was then changed after runs on closely related cycles, and a few weren't calculated. In rev-vdW-DF2 it grew the metal in 13 of 15 that did (7 if every adsorbate crowds every other, and 4 in RPBE), though two of those were only a Cu precursor's own decomposition. The count stayed at 13 until more of nitrogen's steps were added, which made it 14, but that came after these results had been seen, so the gain is no test. It grew the metal in just 2 of 12 more that had been set aside as poorer tests. It grew a conducting nitride in 2 of 10 that did, and only from 450 °C. Of 28 that gave an oxide, another nitride or nothing, it wrongly grew the conductor in 11 (4 with that crowding), and nothing in 14. With O₂ or O₃ as the only co-reactant, all 12 processes of Co, Cu, Ni and W really gave oxides, but it gave the metal in 7. It was off by a mean 122 K (23% of the absolute temperature; +89 K with its sign) in 11 lowest reported temperatures of growth, most of all on the nitrides, against 79 K for guessing their median. In 11 temperatures of decomposition, many only bounds and none on Cu or Ni, it was off by 264 K (51%; +264 K), or 135 K (26%; +84 K) with graphite, against 66 K. Those figures count as 650 °C the 2 that didn't grow below that, and the 7 that didn't decompose (1 with graphite).", "Against the tabulated enthalpies of 26 whole reactions of 12 precursors (halides, carbonyls and RuO₄), for each molecule of precursor, the mean absolute error was 1.57 eV (47% of the mean size) in rev-vdW-DF2, 1.59 (47%) in r²SCAN+rVV10, 1.94 (57%) in optB88-vdW and 1.76 (52%) in RPBE. Every one was too far uphill in every method, so the methods' spread doesn't show this error. VASP repeated three of them in all but RPBE, and was a further 0.05 to 0.36 eV uphill (2% to 13% of the error). In rev-vdW-DF2, 93 differences between them of over 0.3 eV (5.1 on average) were 15% off, and 95% had the right sign. So rev-vdW-DF2 missed our pass mark (0.5 eV and 15%). For 3 that burn two precursors' ligands, the mean absolute error was 5.53 eV (8.9% of the mean size) in rev-vdW-DF2, 4.46 (7.1%) in r²SCAN+rVV10, 5.67 (9.1%) in optB88-vdW and 4.88 (7.8%) in RPBE. So rev-vdW-DF2 missed our pass mark (the same).", "Against 15 barriers of small molecules on Ru, Rh, Ir and NiAl, derived from measurements (three are those of functionals that match molecular beams, one of them RPBE), the mean absolute error was 0.41 eV (46% of the mean size) in rev-vdW-DF2, 0.50 (55%) in r²SCAN+rVV10, 0.35 (39%) in optB88-vdW and 0.16 (18%) in RPBE. On average rev-vdW-DF2 put the 7 from the gas 0.56 eV (77%) too low, the 5 splittings on the surface 0.29 eV (31%) too low and the 3 recombinations 0.28 eV (22%) too high. In rev-vdW-DF2, 29 differences between them of over 0.2 eV (0.87 on average) were 58% off, and 86% had the right sign. So rev-vdW-DF2 missed our pass mark (0.2 eV and 25%, with differences under 50% off and 85% right in sign). RPBE met it. Trends between faces are barely tested. No measured case had a halogen, a precursor or a large ligand, or was on Mo or a silicide.", "Against 9 binding energies of H, O and small molecules on Ru, Rh and Ir, derived from measurements, the mean absolute error was 0.33 eV (29% of the mean size) in rev-vdW-DF2, 0.49 (43%) in r²SCAN+rVV10, 0.33 (29%) in optB88-vdW and 0.29 (25%) in RPBE. In rev-vdW-DF2, all of them were too strong. RPBE's error is mostly that of NH₃ and two alkanes, which it binds too weakly or not at all. In rev-vdW-DF2, 7 differences between them of over 0.2 eV (0.61 on average) were 25% off, and 100% had the right sign. So rev-vdW-DF2 missed our pass mark (0.2 eV and 25%, with differences under 50% off and 85% right in sign). Trends between faces are barely tested. No measured case had a halogen, a precursor or a large ligand, or was on Mo or a compound."], "this_network": {"fragments": 74, "steps": {"with a saddle": 94, "with no saddle on their lowest proposed path": 1, "with an estimated top": 3}, "layers": 9}, "how_steps_are_given": "Each functional's list is the reaction energy and the barrier (electronic, in eV), and log10 of the rate constant per second at 200, 300 and 400 °C. All are for the bare face, and count from reactants that lie apart, so crowding changes them. A rate is the constant times each reactant's coverage, and a landing's is for one site at its dose's pressure. The bonds and the prefactor are rev-vdW-DF2's, and the prefactor goes with the electronic barrier at 300 °C. The lists of fastest steps rank only scissions, chosen transfers and desorption, and not additions or most other reverse steps, which may be faster.", "cycle": {"simulation": "rev-vdW-DF2's at 250 °C", "outcome": "self-limited growth, with solid C favoured", "its last cycle's balance for each Ni atom, to two figures, without traces but with side reactions, which an endless supply of gas can make huge": "Ni(CH2CHCH2)Cp(g) + 1.4e+07 chd(g) → Ni(s) + 0.73 cyclo[CH2CH2CH2CH2CHCH](g) + 1.4e+07 C6H6(g) + 0.12 CpH(g) + 1.4e+07 H2(g)", "route": "One closed route along that cycle's net flows, for one unit of Ni. Others run beside it, so its net reaction needn't be the balance.", "net": {"reaction": "Ni(CH2CHCH2)Cp(g) + 2 chd(g) → Ni(s) + 10/3 C6H6(g) + 3 H2(g)", "electronic energy, and free energy at 200, 300 and 400 °C with each gas at 1 bar, in eV": {"rev-vdW-DF2": [-1.7, -3.98, -4.34, -4.71], "r²SCAN+rVV10": [-1.47, -3.75, -4.11, -4.47], "optB88-vdW": [-1.88, -4.15, -4.51, -4.88], "RPBE": [-1.82, -4.1, -4.46, -4.83]}, "agreement": "The functionals agree on the sign at 300 °C, where they differ by up to 0.40 eV, or 9% of its mean size.", "by_other_methods": {"about": "Enthalpy at 298 K, partly from measurement. The gases and the solid's free atoms are in each method, in Gaussians, with rev-vdW-DF2's vibrations. The atoms condense by their elements' measured enthalpies of sublimation (CRC Handbook, 2000), and a compound forms from its elements in rev-vdW-DF2. It has no spin–orbit coupling, whose lowering of a heavy atom would put deposition further downhill. No rate or simulation uses it. Against the tabulated enthalpies of 12 reductions of gaseous halides and oxides by H₂, the mean absolute error was 0.46 eV (20% of the mean size) in ωB97M-V, 0.55 (23%) in ωB97M(2) and 0.35 (15%) in CCSD(T). So ωB97M-V missed our pass mark (0.5 eV and 15%). On the 26 reactions by which the slabs' methods were checked, the mean absolute error was 0.72 eV (21% of the mean size) in ωB97M-V, 0.85 (25%) in ωB97M(2) and 0.32 (9.4%) in CCSD(T). On the 3 that burn ligands, the mean absolute error was 1.68 eV (2.7% of the mean size) in ωB97M-V, 1.68 (2.7%) in ωB97M(2) and 0.32 (2.1%) in CCSD(T) (on the 1 that gave a value). No scored case had Rh or Ir. The double hybrid ωB97M(2) can break down on Ni and Co complexes: it gives 4.0 eV for Ni(CO)4 → Ni + 4 CO, over twice CCSD(T)'s 1.9. No scored case had Co.", "enthalpy_at_25_°C_eV": {"CCSD(T)": -1.33, "ωB97M-V": -2.45, "ωB97M(2)": -0.5}}}, "doses": [{"dose": "Ni(CH2CHCH2)Cp", "sum": "Ni(CH2CHCH2)Cp(g) → Ni(s) + 4/3 CCHCHCCHC* + 3 H2(g)", "steps": [{"step": "Ni(CH2CHCH2)Cp(g) → Ni(CH2CHCH2)(Cp)*", "rev-vdW-DF2": [-1.08, 0.0, 3.8, 3.8, 3.7], "r²SCAN+rVV10": [-1.18, 0.0, 3.8, 3.8, 3.7], "optB88-vdW": [-1.03, 0.0, 3.8, 3.8, 3.7], "RPBE": [0.55, 0.55, -6.0, -4.9, -4.1]}, {"step": "Ni(CH2CHCH2)(Cp)* → Ni(cyclo[CCHCHCHCH])(CH2CHCH2)* + H*", "rev-vdW-DF2": [-1.73, 0.55, 8.1, 9.0, 9.6], "r²SCAN+rVV10": [-1.84, 0.5, 8.6, 9.3, 9.9], "optB88-vdW": [-1.71, 0.53, 8.3, 9.1, 9.7], "RPBE": [-1.18, 0.42, 9.5, 10.1, 10.6], "bonds_at_the_saddle": "C–H 1.65 Å", "log10_prefactor": 13.8}, {"step": "Ni(cyclo[CCHCHCHCH])(CH2CHCH2)* → Ni(CH2CHCH2)* + cyclo[CCHCHCHCH]*", "note": "Its lowest proposed path only rose, with no saddle, so the barrier is a lower bound for that path.", "rev-vdW-DF2": [0.91, 0.91, 4.4, 6.0, 7.1], "r²SCAN+rVV10": [1.04, 1.04, 3.0, 5.0, 6.4], "optB88-vdW": [0.88, 0.88, 4.7, 6.4, 7.4], "RPBE": [0.62, 0.69, 6.1, 7.3, 8.2], "log10_prefactor": 14.0}, {"step": "cyclo[CCHCHCHCH]* → CHCHCHCHC*", "rev-vdW-DF2": [-0.25, 0.58, 7.0, 8.0, 8.7], "r²SCAN+rVV10": [-0.37, 0.61, 6.7, 7.7, 8.5], "optB88-vdW": [-0.23, 0.65, 6.2, 7.4, 8.2], "RPBE": [-0.17, 0.7, 5.7, 6.9, 7.8], "bonds_at_the_saddle": "C–C 1.92 Å", "log10_prefactor": 13.1}, {"step": "CHCHCHCHC* → CHCCHCHC* + H*", "rev-vdW-DF2": [-0.28, 0.75, 6.7, 7.9, 8.8], "r²SCAN+rVV10": [-0.09, 0.98, 4.2, 5.9, 7.0], "optB88-vdW": [-0.24, 0.76, 6.6, 7.8, 8.6], "RPBE": [-0.29, 0.72, 7.0, 8.2, 9.0], "bonds_at_the_saddle": "C–H 1.52 Å", "log10_prefactor": 14.5}, {"step": "Ni(CH2CHCH2)* → Ni* + CH2CHCH2*", "rev-vdW-DF2": [0.11, 0.42, 7.8, 8.5, 9.0], "r²SCAN+rVV10": [-0.05, 0.32, 8.9, 9.4, 9.8], "optB88-vdW": [0.26, 0.46, 7.4, 8.1, 8.7], "RPBE": [0.72, 0.9, 2.7, 4.3, 5.4], "bonds_at_the_saddle": "Ni–C 2.65 Å", "log10_prefactor": 12.2}, {"step": "CH2CHCH2* → CH2CHCH* + H*", "rev-vdW-DF2": [0.0, 0.55, 8.3, 9.1, 9.7], "r²SCAN+rVV10": [0.01, 0.59, 7.9, 8.8, 9.4], "optB88-vdW": [0.04, 0.6, 7.8, 8.7, 9.4], "RPBE": [0.07, 0.62, 7.5, 8.5, 9.2], "bonds_at_the_saddle": "C–H 1.75 Å", "log10_prefactor": 14.0}, {"step": "CH2CHCH* → CHCHCH* + H*", "rev-vdW-DF2": [-0.13, 0.45, 9.5, 10.1, 10.6], "r²SCAN+rVV10": [-0.06, 0.5, 8.9, 9.7, 10.3], "optB88-vdW": [-0.11, 0.49, 9.0, 9.8, 10.3], "RPBE": [-0.05, 0.51, 8.8, 9.6, 10.2], "bonds_at_the_saddle": "C–H 1.70 Å", "log10_prefactor": 14.1}, {"step": "CHCHCH* → C2H2* + CH*", "rev-vdW-DF2": [-0.28, 0.75, 5.2, 6.6, 7.6], "r²SCAN+rVV10": [-0.17, 0.81, 4.7, 6.1, 7.1], "optB88-vdW": [-0.23, 0.83, 4.5, 6.0, 7.0], "RPBE": [-0.25, 0.81, 4.7, 6.1, 7.2], "bonds_at_the_saddle": "C–C 1.98 Å", "log10_prefactor": 13.2}, {"step": "CHCCHCHC* + CH* → CHCHCCHCHC*", "rev-vdW-DF2": [0.2, 1.01, 2.2, 4.1, 5.4], "r²SCAN+rVV10": [0.0, 0.95, 2.8, 4.6, 5.8], "optB88-vdW": [0.19, 1.03, 1.9, 3.9, 5.2], "RPBE": [0.33, 1.05, 1.7, 3.7, 5.1], "bonds_at_the_saddle": "C–C 1.98 Å", "log10_prefactor": 12.9}, {"step": "CHCHCCHCHC* → CCHCHCCHC* + H*", "rev-vdW-DF2": [0.02, 0.64, 7.8, 8.8, 9.6], "r²SCAN+rVV10": [0.11, 0.7, 7.2, 8.4, 9.2], "optB88-vdW": [-0.01, 0.63, 7.9, 8.9, 9.7], "RPBE": [-0.08, 0.54, 8.8, 9.7, 10.3], "bonds_at_the_saddle": "C–H 1.75 Å", "log10_prefactor": 14.5}, {"step": "C2H2* → CHC* + H*", "rev-vdW-DF2": [0.31, 1.13, 2.9, 4.8, 6.1], "r²SCAN+rVV10": [0.29, 1.13, 2.9, 4.8, 6.2], "optB88-vdW": [0.34, 1.17, 2.4, 4.4, 5.8], "RPBE": [0.39, 1.24, 1.7, 3.9, 5.3], "bonds_at_the_saddle": "C–H 1.77 Å", "log10_prefactor": 14.7}, {"step": "2 CHC* → CCHCHC*", "times": "1/3", "rev-vdW-DF2": [-0.29, 1.1, 1.1, 3.2, 4.6], "r²SCAN+rVV10": [-0.21, 1.11, 1.0, 3.1, 4.5], "optB88-vdW": [-0.34, 1.11, 1.0, 3.1, 4.6], "RPBE": [-0.37, 1.12, 0.9, 3.0, 4.5], "bonds_at_the_saddle": "C–C 1.98 Å", "log10_prefactor": 12.8}, {"step": "CCHCHC* + CHC* → CCHCHCCHC*", "times": "1/3", "rev-vdW-DF2": [-0.17, 0.95, 3.1, 4.9, 6.1], "r²SCAN+rVV10": [-0.06, 1.0, 2.6, 4.4, 5.7], "optB88-vdW": [-0.3, 0.91, 3.5, 5.2, 6.4], "RPBE": [-0.37, 0.85, 4.2, 5.8, 6.9], "bonds_at_the_saddle": "C–C 2.10 Å", "log10_prefactor": 13.2}, {"step": "2 H* → H2*, with no saddle by assumption", "times": "3", "note": "Many starts of H2* fell apart as they relaxed on the learned potential PET-MAD, so the simulation lets it split and rejoin with no saddle, beside any path that has one. DFT didn't test that.", "reaction_energy_eV": {"rev-vdW-DF2": 0.82, "r²SCAN+rVV10": 0.85, "optB88-vdW": 0.79, "RPBE": 0.76}}, {"step": "H2* → H2(g)", "times": "3", "rev-vdW-DF2": [0.26, 0.26, 11.8, 12.2, 12.4], "r²SCAN+rVV10": [0.35, 0.35, 10.9, 11.4, 11.7], "optB88-vdW": [0.2, 0.2, 12.5, 12.7, 12.9], "RPBE": [0.0, 0.0, 13.0, 13.1, 13.1], "log10_prefactor": 14.4}, {"step": "Ni* → Ni(s)", "reaction_energy_eV": {"rev-vdW-DF2": -1.17, "r²SCAN+rVV10": -1.26, "optB88-vdW": -1.11, "RPBE": -1.05}}]}, {"dose": "chd", "sum": "2 chd(g) + 4/3 CCHCHCCHC* → 10/3 C6H6(g)", "steps": [{"step": "chd(g) → chd*", "times": "2", "rev-vdW-DF2": [-1.8, 0.0, 5.0, 4.9, 4.9], "r²SCAN+rVV10": [-1.96, 0.0, 5.0, 4.9, 4.9], "optB88-vdW": [-1.71, 0.0, 5.0, 4.9, 4.9], "RPBE": [-0.13, 0.0, 1.4, 1.3, 1.2]}, {"step": "chd* → cyclo[CH2CHCHCHCHCH]* + H*", "times": "2", "rev-vdW-DF2": [-0.55, 0.15, 12.5, 12.6, 12.6], "r²SCAN+rVV10": [-0.64, 0.11, 12.8, 12.9, 12.9], "optB88-vdW": [0.26, 11.3, 11.6, 11.8], "RPBE": [-0.35, 0.3, 10.8, 11.2, 11.5], "bonds_at_the_saddle": "C–H 1.38 Å", "log10_prefactor": 13.8}, {"step": "cyclo[CH2CHCHCHCHCH]* → C6H6* + H*", "times": "2", "rev-vdW-DF2": [-0.71, 0.34, 10.5, 11.0, 11.3], "r²SCAN+rVV10": [-0.61, 0.44, 9.4, 10.1, 10.5], "optB88-vdW": [-0.66, 0.44, 9.5, 10.1, 10.6], "RPBE": [-0.56, 0.48, 9.0, 9.7, 10.3], "bonds_at_the_saddle": "C–H 1.47 Å", "log10_prefactor": 14.0}, {"step": "CCHCHCCHC* + H* → CHCHCCHCHC*", "times": "4/3", "rev-vdW-DF2": [-0.02, 0.62, 6.8, 8.0, 8.9], "r²SCAN+rVV10": [-0.11, 0.58, 7.3, 8.4, 9.2], "optB88-vdW": [0.01, 0.64, 6.7, 7.9, 8.8], "RPBE": [0.08, 0.63, 6.8, 8.0, 8.8], "bonds_at_the_saddle": "C–H 1.75 Å", "log10_prefactor": 13.5}, {"step": "CHCHCCHCHC* + H* → CHCHCHCHCHC*", "times": "4/3", "rev-vdW-DF2": [-0.07, 0.57, 7.3, 8.3, 9.1], "r²SCAN+rVV10": [-0.1, 0.6, 6.8, 8.0, 8.8], "optB88-vdW": [-0.1, 0.6, 6.9, 8.1, 8.8], "RPBE": [-0.13, 0.57, 7.2, 8.3, 9.0], "bonds_at_the_saddle": "C–H 1.60 Å", "log10_prefactor": 13.3}, {"step": "CHCHCHCHCHC* → cyclo[CCHCHCHCHCH]*", "times": "4/3", "rev-vdW-DF2": [-0.11, 0.56, 7.4, 8.5, 9.2], "r²SCAN+rVV10": [-0.04, 0.69, 6.1, 7.3, 8.3], "optB88-vdW": [-0.17, 0.55, 7.6, 8.6, 9.3], "RPBE": [-0.2, 0.53, 7.8, 8.8, 9.5], "bonds_at_the_saddle": "C–C 1.98 Å", "log10_prefactor": 13.4}, {"step": "cyclo[CCHCHCHCHCH]* + H* → C6H6*", "times": "4/3", "rev-vdW-DF2": [-0.74, 0.54, 8.3, 9.3, 10.0], "r²SCAN+rVV10": [-0.71, 0.5, 8.6, 9.6, 10.3], "optB88-vdW": [-0.8, 0.55, 8.1, 9.2, 9.9], "RPBE": [-0.82, 0.56, 8.1, 9.1, 9.9], "bonds_at_the_saddle": "C–H 1.85 Å", "log10_prefactor": 14.0}, {"step": "C6H6* → C6H6(g)", "times": "10/3", "rev-vdW-DF2": [1.79, 1.79, -2.1, 1.2, 3.5], "r²SCAN+rVV10": [1.88, 1.88, -3.1, 0.4, 2.8], "optB88-vdW": [1.63, 1.63, -0.4, 2.6, 4.7], "RPBE": [0.01, 0.01, 13.0, 13.1, 13.1], "log10_prefactor": 16.9}]}]}, "competing_reactions": {"fastest_steps_of_each_reactant_and_ligand": {"Ni(CH2CHCH2)(Cp)*": [{"step": "Ni(CH2CHCH2)(Cp)* → Ni(cyclo[CCHCHCHCH])(CH2CHCH2)* + H*", "values": "as above"}, {"step": "Ni(CH2CHCH2)(Cp)* → Ni(CH2CHCH2)* + (Cp)*", "rev-vdW-DF2": [-1.5, 8.1, 8.8, 9.3], "r²SCAN+rVV10": [-1.48, 0.52, 7.5, 8.3, 8.9], "optB88-vdW": [-1.55, 0.48, 8.0, 8.7, 9.2], "RPBE": [-1.3, 0.77, 4.9, 6.1, 7.0], "bonds_at_the_saddle": "Ni–C 1.99 Å", "log10_prefactor": 12.9}, {"step": "Ni(CH2CHCH2)(Cp)* → Ni(CH2CHCH)(Cp)* + H*", "rev-vdW-DF2": [-1.61, 0.55, 7.8, 8.6, 9.2], "r²SCAN+rVV10": [-1.85, 0.51, 8.2, 8.9, 9.5], "optB88-vdW": [-1.55, 0.55, 7.8, 8.6, 9.2], "RPBE": [-1.2, 0.4, 9.4, 9.9, 10.3], "bonds_at_the_saddle": "C–H 1.50 Å", "log10_prefactor": 13.4}, {"step": "Ni(CH2CHCH2)(Cp)* → Ni(CH2CHCH2)Cp(g)", "rev-vdW-DF2": [1.08, 1.08, 5.5, 7.4, 8.8], "r²SCAN+rVV10": [1.18, 1.18, 4.4, 6.5, 8.0], "optB88-vdW": [1.03, 1.03, 6.1, 7.9, 9.1], "RPBE": [-0.55, 0.0, 13.0, 13.1, 13.1], "log10_prefactor": 16.9}], "chd*": [{"step": "chd* → cyclo[CH2CHCHCHCHCH]* + H*", "values": "as above"}, {"step": "chd* → chd(g)", "rev-vdW-DF2": [1.8, 1.8, -1.3, 2.0, 4.3], "r²SCAN+rVV10": [1.96, 1.96, -3.0, 0.6, 3.1], "optB88-vdW": [1.71, 1.71, -0.4, 2.7, 4.9], "RPBE": [0.13, 0.13, 13.0, 13.1, 13.1], "log10_prefactor": 17.8}], "CH2CHCH2*": [{"step": "CH2CHCH2* → CH2CHCH* + H*", "values": "as above"}], "(Cp)*": [{"step": "(Cp)* → CHCHCHCHCH*", "rev-vdW-DF2": [0.52, 0.9, 3.6, 5.2, 6.3], "r²SCAN+rVV10": [0.49, 0.91, 3.6, 5.1, 6.3], "optB88-vdW": [0.61, 0.97, 2.9, 4.6, 5.8], "RPBE": [0.7, 1.02, 2.4, 4.2, 5.4], "bonds_at_the_saddle": "C–C 2.04 Å", "log10_prefactor": 13.2}, {"step": "(Cp)* → cyclo[CCHCHCHCH]* + H*", "rev-vdW-DF2": [0.67, 1.19, 2.2, 4.2, 5.6], "r²SCAN+rVV10": [0.68, 1.25, 1.6, 3.7, 5.1], "optB88-vdW": [0.72, 1.24, 1.6, 3.7, 5.2], "RPBE": [0.74, 1.28, 1.2, 3.4, 4.9], "bonds_at_the_saddle": "C–H 1.89 Å", "log10_prefactor": 14.7}]}, "the_precursor_alone": {"about": "One dose and purge of the precursor on the clean face at 400 °C, in rev-vdW-DF2's simulation.", "gases_given_off_less_taken_up_per_nm2": {"H2(g)": 6.8, "Ni(CH2CHCH2)Cp(g)": -2.2, "C2H2(g)": 0.0097}, "left_on_each_nm2": {"CCHCHC*": 2.3, "CCHCCHC*": 0.99, "CHCCHC*": 0.78}, "one_of_its_routes": "Ni(CH2CHCH2)Cp(g) → Ni(s) + 2 CCHCHC* + 3 H2(g)", "steps": [{"step": "Ni(CH2CHCH2)Cp(g) → Ni(CH2CHCH2)(Cp)*", "values": "as above"}, {"step": "Ni(CH2CHCH2)(Cp)* → Ni(cyclo[CCHCHCHCH])(CH2CHCH2)* + H*", "values": "as above"}, {"step": "Ni(cyclo[CCHCHCHCH])(CH2CHCH2)* → Ni(CH2CHCH2)* + cyclo[CCHCHCHCH]*", "values": "as above"}, {"step": "cyclo[CCHCHCHCH]* → CHCHCHCHC*", "values": "as above"}, {"step": "CHCHCHCHC* → CHCCHCHC* + H*", "values": "as above"}, {"step": "CHCCHCHC* → CCHCHC* + CH*", "rev-vdW-DF2": [0.39, 1.11, 1.4, 3.4, 4.8], "r²SCAN+rVV10": [0.41, 1.06, 1.9, 3.8, 5.2], "optB88-vdW": [0.43, 1.18, 0.7, 2.8, 4.3], "RPBE": [0.55, 1.32, -0.8, 1.6, 3.3], "bonds_at_the_saddle": "C–C 1.93 Å", "log10_prefactor": 13.2}, {"step": "Ni(CH2CHCH2)* → Ni* + CH2CHCH2*", "values": "as above"}, {"step": "CH2CHCH2* → CH2CHCH* + H*", "values": "as above"}, {"step": "CH2CHCH* → CHCHCH* + H*", "values": "as above"}, {"step": "CHCHCH* → C2H2* + CH*", "values": "as above"}, {"step": "2 CH* → C2H2*", "rev-vdW-DF2": [-0.32, 0.75, 5.0, 6.5, 7.4], "r²SCAN+rVV10": [-0.52, 0.66, 6.0, 7.3, 8.1], "optB88-vdW": [-0.28, 0.78, 4.6, 6.1, 7.2], "RPBE": [-0.31, 0.78, 4.7, 6.2, 7.2], "bonds_at_the_saddle": "C–C 1.90 Å", "log10_prefactor": 13.0}, {"step": "C2H2* → CHC* + H*", "times": "2", "values": "as above"}, {"step": "2 CHC* → CCHCHC*", "values": "as above"}, {"step": "2 H* → H2*, with no saddle by assumption", "times": "3", "values": "as above"}, {"step": "H2* → H2(g)", "times": "3", "values": "as above"}, {"step": "Ni* → Ni(s)", "values": "as above"}]}, "by_thermodynamics": {"about": "Each reactant's most favourable overall reaction by itself or with the film, whatever its rate, among the calculated solids and this network's gases, by rev-vdW-DF2's free energy at 300 °C.", "Ni(CH2CHCH2)Cp": {"reaction": "Ni(CH2CHCH2)Cp(g) → Ni(s) + 11/2 C(s) + 5/2 CH4(g)", "electronic energy, and free energy at 200, 300 and 400 °C with each gas at 1 bar, in eV": {"rev-vdW-DF2": [-4.39, -5.11, -5.25, -5.38], "r²SCAN+rVV10": [-4.53, -5.25, -5.39, -5.52], "optB88-vdW": [-4.5, -5.22, -5.36, -5.49], "RPBE": [-3.59, -4.31, -4.45, -4.57]}, "agreement": "The functionals agree on the sign at 300 °C, where they differ by up to 0.94 eV, or 18% of its mean size."}, "chd": {"reaction": "chd(g) → 4 C(s) + 2 CH4(g)", "electronic energy, and free energy at 200, 300 and 400 °C with each gas at 1 bar, in eV": {"rev-vdW-DF2": [-2.61, -3.19, -3.29, -3.38], "r²SCAN+rVV10": [-2.76, -3.33, -3.44, -3.53], "optB88-vdW": [-2.65, -3.22, -3.32, -3.42], "RPBE": [-2.14, -2.71, -2.81, -2.91]}, "agreement": "The functionals agree on the sign at 300 °C, where they differ by up to 0.63 eV, or 20% of its mean size."}}, "decomposition_in_the_gas": {"method": "Single points in Gaussian bases in our DFT code, on PBE0-D3(BJ) structures, for the single steps that a search with the learned potential OrbMol-v2 found likeliest. Saddles have transition-state theory's rates, and bonds that break without one a ceiling, from rejoining at every collision. The rates are for 10 Pa of the vapour in 100 Pa of N2, and are forward ones alone, so less is lost where the products rejoin. Surfaces, chains and routes of several steps aren't counted, and can be far faster. Against 5 measured rates of silanes' and aluminium alkyls' eliminations at high pressure, the rates were off by a mean factor of 18.1 in ωB97M-V, 19.8 in PBE0-D3(BJ) and 86.0 in r²SCAN-D4. As free-energy barriers, in ωB97M-V, 8 differences between them of over 0.2 eV (0.68 on average) were 29% off, and 100% had the right sign. So ωB97M-V missed our pass mark (tenfold, with differences under 50% off and 85% right in sign). No transition metal's rate was checked, nor the slowing at low pressure. These rates aren't in the simulation.", "Ni(CH2CHCH2)Cp": {"fastest_at_400_°C": "Ni(CH2CHCH2)Cp → NiHCp + CH2CCH2", "doubts": ["Some of these results are doubtful; see the notes after them."], "log10 of a ceiling on the calculated channels' forward rate per second at 200, 300 and 400 °C": {"ωB97M-V": [-7.3, -2.6, 0.7], "PBE0-D3(BJ)": [-8.6, -3.6, -0.2], "r²SCAN-D4": [-12.4, -6.8, -2.9], "ωB97M(2)": [-23.1, -15.6, -10.4], "CCSD(T)": [-15.0, -8.9, -4.7]}, "notes_on_the_results": {"doubts": ["The fastest channel, Ni(CH2CHCH2)Cp → NiHCp + CH2CCH2, needs a change of spin, so its real rate may be lower by many powers of ten.", "ωB97M-V's energy of Ni(CH2CHCH2)Cp → NiHCp + CH2CCH2 is 70 kJ/mol below CCSD(T)'s 337 (both electronic), so the main value is unsure.", "The energy of Ni(CH2CHCH2)Cp → NiHCp + CH2CCH2 by ωB97M(2) lies 97 kJ/mol outside the other functionals' 267 to 313 (all electronic). Either side may be wrong."]}}, "chd": {"fastest_at_400_°C": "chd → cyclo[CH2CHCHCHCHCH] + H", "doubts": ["A molecule with a ring or a multiple bond often falls apart fastest by a shift of hydrogen, a retro-ene step or its ring's opening, which the total lacks."], "log10 of a ceiling on the calculated channels' forward rate per second at 200, 300 and 400 °C": {"ωB97M-V": [-17.9, -11.9, -7.6], "PBE0-D3(BJ)": [-15.8, -10.2, -6.2], "r²SCAN-D4": [-14.8, -9.3, -5.4], "ωB97M(2)": [-18.4, -12.3, -7.9], "CCSD(T)": [-18.5, -12.3, -8.0]}}}}, "simulated_growth": {"about": "Simulated every 25 °C. Growth is the metal's atoms a nm² in the last cycle, and counts from 0.15. It's unlimited, as in chemical vapour deposition, if it's over 30 or if a dose of the precursor by itself still deposits over a quarter as much after 200 to 1,900 s of it, on the shared steps, which lack any traps or routes that this cycle's add. That deposit may then still be changing, by tenfold or more. What one reactant deposits otherwise is named at about that share, and etching is a net loss of the metal. Such rates assume an endless supply of gas. Self-limited growth needn't be saturated, since the cycle may clear the residues that stop a reactant by itself. A window is where growth is self-limited, the metal's share of the deposit is within 9 at.% of the film's, the precursor doesn't go on depositing with its residues, and no foreign solid is named. One is named only if it's favoured at the end of every dose (in unlimited growth, of the precursor's), among the elements and the incomplete set of compounds, nearly all binary, that were calculated. The face also has to hold over one atom a nm² of each of its foreign elements, even if only in whole ligands, so a solid may be favoured within a window too. Of several, the one that gains most for each of its atoms is named, though another may be more stable. All four functionals put every checked deposition from a halide, a carbonyl or RuO4 too far uphill, by about half of its enthalpy's mean size, so a lack of growth, or etching, may be false even where they agree.", "doubt": "The precursor's carbon has no sink in the model's main runs, so any that stays shuts the face, and limits the growth by assumption. A lack of deposition by the precursor alone, or a window's upper end, is therefore no sign that it's stable. In the other limit, if its carbon can also become graphite with no barrier, which may be too easy, the precursor alone first goes on depositing at 300 °C in rev-vdW-DF2. Only bare C atoms and chains become graphite, so any other fragments can jam the face, and delay that by over 100 K.", "rev-vdW-DF2": {"outcomes": {"50 °C": "no growth of Ni", "75 °C": "no growth of Ni, with solid C favoured", "100 to 500 °C": "self-limited growth, with solid C favoured", "525 to 575 °C": "unlimited growth, with solid C favoured", "600 to 650 °C": "no growth of Ni, with solid C favoured"}, "°C": [100, 150, 200, 250, 300, 350, 400], "Ni in a cycle": [0.3, 0.91, 0.8, 0.93, 0.91, 1.1, 1.0], "Ni from the precursor alone, with no sink for its carbon": [0, 0, 0, 0, 0, 0, 0], "Ni from the precursor alone, if its residues can form solids, and its carbon graphite, with no barrier": [0, 0, 0, 0, 3.8, 17, 400], "still_changing_in_the_last_cycle": "75 °C", "C left in broken ligands by its first dose": [12, 14, 16, 17, 17, 17, 17], "at_75_°C_where_the_cycles_give_no_growth": {"left_on_each_nm2": {"Ni(cyclo[CCHCHCHCH])(CH2CHCH2)*": 1.9, "H*": 1.5, "C2H2*": 0.24}, "most_limiting_step": "Ni(cyclo[CCHCHCHCH])(CH2CHCH2)* → Ni(CH2CHCH2)* + cyclo[CCHCHCHCH]*, in the dose and purge of chd. Its barrier on the bare face is 0.91 eV. Made ten times faster both ways, it raises the growth a few cycles later from 0.0098 to 0.028, the most of 44 tried that pile up no residue. Over the last 20 of 200 more cycles the mean growth is 0.043 with that haste, and 0.0042 without."}}, "r²SCAN+rVV10": {"outcomes": {"50 to 100 °C": "no growth of Ni", "125 °C": "no growth of Ni, with solid C favoured", "150 to 525 °C": "self-limited growth, with solid C favoured", "550 °C": "unlimited growth, with solid C favoured", "575 to 650 °C": "no growth of Ni, with solid C favoured"}, "°C": [100, 150, 200, 250, 300, 350, 400], "Ni in a cycle": [0.02, 1.1, 1.3, 1.2, 1.2, 1.4, 1.4], "Ni from the precursor alone, with no sink for its carbon": [0, 0, 0.013, 0, 0, 0, 0], "Ni from the precursor alone, if its residues can form solids, and its carbon graphite, with no barrier": [0, 0, 0.021, 2.8, 9.4, 28, 540], "C left in broken ligands by its first dose": [11, 12, 13, 17, 18, 18, 18], "at_125_°C_where_the_cycles_give_no_growth": {"left_on_each_nm2": {"Ni(cyclo[CCHCHCHCH])(CH2CHCH2)*": 2.0, "H*": 0.7}, "most_limiting_step": "Ni(cyclo[CCHCHCHCH])(CH2CHCH2)* → Ni(CH2CHCH2)* + cyclo[CCHCHCHCH]*, in the dose and purge of chd. Its barrier on the bare face is 1.04 eV. Made ten times faster both ways, it raises the growth a few cycles later from 0.05 to 0.58, the most of 35 tried that pile up no residue. Over the last 20 of 200 more cycles the mean growth is 0.58 with that haste, and 0.05 without."}}, "optB88-vdW": {"outcomes": {"50 to 75 °C": "no growth of Ni, with solid C favoured", "100 to 525 °C": "self-limited growth, with solid C favoured", "550 to 650 °C": "unlimited growth, with solid C favoured"}, "°C": [100, 150, 200, 250, 300, 350, 400], "Ni in a cycle": [0.55, 1.5, 1.7, 1.8, 1.9, 1.8, 1.4], "Ni from the precursor alone, with no sink for its carbon": [0, 0.0061, 0, 0, 0, 0, 0], "Ni from the precursor alone, if its residues can form solids, and its carbon graphite, with no barrier": [0, 0.0061, 0, 0, 2.7, 14, 260], "C left in broken ligands by its first dose": [12, 13, 16, 16, 17, 17, 17], "at_75_°C_where_the_cycles_give_no_growth": {"left_on_each_nm2": {"CH3C*": 1.9, "Ni(cyclo[CCHCHCHCH])(CH2CHCH2)*": 1.5, "H*": 0.098}, "most_limiting_step": "None was confirmed. Making CH2C* → CHC* + H* ten times faster both ways raises the growth a few cycles later from 0.0014 to 0.011, the most of 10 tried that pile up no residue, but that gain fades. Over the last 20 of 200 more cycles the mean growth is 0.00085 with that haste, and 0.00092 without. No other step was followed so long."}}, "RPBE": {"outcomes": {"50 to 650 °C": "no growth of Ni"}, "°C": [100, 150, 200, 250, 300, 350, 400], "Ni in a cycle": [0, 0, 0, 0, 0, 0, 0], "Ni from the precursor alone, with no sink for its carbon": [0, 0, 0, 0, 0, 0, 0], "Ni from the precursor alone, if its residues can form solids, and its carbon graphite, with no barrier": [0, 0, 0, 0, 0, 0, 0], "C left in broken ligands by its first dose": [0, 0, 0, 0, 0, 0, 0], "at_400_°C_where_the_cycles_give_no_growth": {"left_on_each_nm2": {}, "most_limiting_step": "Ni(CH2CHCH2)(Cp)* → Ni(cyclo[CCHCHCHCH])(CH2CHCH2)* + H*, in the dose and purge of Ni(CH2CHCH2)Cp. Its barrier on the bare face is 0.42 eV. Made ten times faster both ways, it raises the growth a few cycles later from 1e-05 to 7e-05, the most of 33 tried that pile up no residue. Over the last 20 of 200 more cycles the mean growth is 7e-05 with that haste, and 1e-05 without."}}, "rev-vdW-DF2, if every adsorbate crowds every other": {"50 to 75 °C": "no growth of Ni, with solid C favoured", "100 to 500 °C": "self-limited growth, with solid C favoured", "525 to 625 °C": "unlimited growth, with solid C favoured", "650 °C": "no growth of Ni, with solid C favoured"}}, "one_simulated_cycle": {"about": "Cycle 4 of rev-vdW-DF2's simulation at 250 °C, on each nm². Only the largest amounts are given.", "doses": [{"dose": "Ni(CH2CHCH2)Cp", "gases_given_off_less_taken_up": {"H2(g)": 2.8, "Ni(CH2CHCH2)Cp(g)": -0.93, "C6H6(g)": 0.14}, "left_after_its_purge": {"CCHCHCCHC*": 2.4, "CCHCCHC*": 0.85, "CHCCHC*": 0.28}}, {"dose": "chd", "gases_given_off_less_taken_up": {"C6H6(g)": 13000000, "chd(g)": -13000000, "H2(g)": 13000000, "cyclo[CH2CH2CH2CH2CHCH](g)": 0.68, "CpH(g)": 0.11, "CH4(g)": 0.037, "C2H4(g)": 0.011}, "left_after_its_purge": {"CCHCHC*": 0.68, "CCHCHCCHC*": 0.67, "CHCCHCHC*": 0.58, "CCHCCHC*": 0.45, "CHC*": 0.17, "CHCCHC*": 0.13}}]}, "simulated_window_up_to_400_°C": {"rev-vdW-DF2": "none", "r²SCAN+rVV10": "none", "optB88-vdW": "none", "RPBE": "none", "agreement": "No functional has one.", "rev-vdW-DF2, if every adsorbate crowds every other": "none", "self-limited growth, without the window's other conditions": {"rev-vdW-DF2": "100 to 400 °C", "r²SCAN+rVV10": "150 to 400 °C", "optB88-vdW": "100 to 400 °C", "RPBE": "none"}}}